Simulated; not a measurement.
{"formula": "TlZnSbCl6", "space_group": "P312", "property": "effective masses", "method": {"name": "r²SCAN+rVV10 without spin–orbit coupling or phonons, as the bare bands' conductivity masses, averaged over each edge's carriers at 300 K", "program": "The DFT code and BoltzTraP2 26.3.1", "known_error": "Without spin–orbit coupling, masses in compounds of Tl, Pb, Bi, Po or At can be far off, and in our tests on two lead chalcogenides were about four times the measured ones or more."}, "notes": ["A carrier's mass is the harmonic mean over directions.", "The distance to the next band is the least at one k-point, among the states within 0.1 eV of the edge.", "Spin–orbit coupling on its heavy atoms can change the masses markedly.", "Coordinates of k are in the reciprocal axes of the conventional cell.", "The remaining notes are on the crystal's structure and ground state.", "Without spin–orbit coupling, the gap in r²SCAN+rVV10 of a halide of Tl or Pb is typically about 10% too narrow.", "With spin–orbit coupling a gap in r²SCAN+rVV10 is usually too narrow, so it needn't be nearer the real one than the gap without."], "values": {"electron_mass_mₑ": 1.1, "electron_masses_by_direction_mₑ": {"in the ab plane": 1.2, "along c": 1.0}, "electron_density_of_states_mass_mₑ": 2.2, "effective_density_of_conduction_states_at_300_K_per_cm3": 8e+19, "conduction_bottom_at": "near k = (0.67, −0.33, 0.11)", "distance_to_the_next_conduction_band_eV": 0.15, "hole_mass_mₑ": 2.4, "hole_masses_by_direction_mₑ": {"in the ab plane": 2.8, "along c": 1.9}, "hole_density_of_states_mass_mₑ": 2.3, "effective_density_of_valence_states_at_300_K_per_cm3": 8.9e+19, "valence_top_at": "Γ", "distance_to_the_next_valence_band_eV": 1.08}, "structure": {"cell": {"a": 6.657, "c": 6.818}, "sites": [["Tl", "1a", 0, 0, 0], ["Zn", "1d", "1/3", "2/3", 0.5], ["Sb", "1f", "2/3", "1/3", 0.5], ["Cl", "6l", 0.0225, 0.3821, 0.2858]], "relaxed_in": "r²SCAN+rVV10", "starting_structure": "a calculated one from the Alexandria database"}, "ground_state": {"method": "r²SCAN+rVV10", "program": "dft", "energy_above_hull_meV_per_atom": 61, "magnetic_order": "none"}, "run_times": {"this_property": ["r²SCAN+rVV10 single point with band energies, 2 runs (9 atoms, 4×4×4 k-mesh): 12 s (bands at 1 k-point) and 28 s (bands at 40 k-points) on 4 vCPUs (Intel Xeon).", "r²SCAN+rVV10 single point with band energies, 4 runs (9 atoms, 4×4×4 k-mesh): from 19 s (bands at 232 k-points) to 27 s (bands at 320 k-points) on 16 vCPUs (Intel Xeon), summing to 93 s.", "BoltzTraP2, band interpolation and Boltzmann transport (9 atoms, 4 bands, 461 irreducible k-points): 5 s on 4 vCPUs (AMD EPYC).", "Together these used 28 vCPU-minutes."]}}